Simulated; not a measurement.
{"formula": "C20H11F2NO2", "space_group": "P-1", "property": "band gap", "method": {"name": "HSE06, without phonons or spin–orbit coupling, but for the values that name the coupling", "program": "dft", "known_error": ""}, "notes": ["Coordinates of k are in the reciprocal axes of the conventional cell."], "structure": {"cell": {"a": 7.961, "b": 8.352, "c": 11.691, "alpha": 72.29, "beta": 77.31, "gamma": 74.99}, "sites": [["C", "2i", 0.033, 0.0998, 0.1919], ["C", "2i", 0.0622, 0.9675, 0.293], ["C", "2i", 0.0683, 0.4525, 0.7002], ["C", "2i", 0.0689, 0.0512, 0.6029], ["C", "2i", 0.0941, 0.3201, 0.805], ["C", "2i", 0.1273, 0.7757, 0.8098], ["C", "2i", 0.1943, 0.4514, 0.598], ["C", "2i", 0.2255, 0.9354, 0.6008], ["C", "2i", 0.2426, 0.1882, 0.8069], ["C", "2i", 0.259, 0.7932, 0.7027], ["C", "2i", 0.2948, 0.5246, 0.9106], ["C", "2i", 0.3128, 0.3851, 0.0162], ["C", "2i", 0.3446, 0.3225, 0.5973], ["C", "2i", 0.3653, 0.1914, 0.703], ["C", "2i", 0.4149, 0.668, 0.7072], ["C", "2i", 0.403, 0.7407, 0.0795], ["C", "2i", 0.4137, 0.6079, 0.1823], ["C", "2i", 0.4358, 0.5286, 0.8095], ["C", "2i", 0.4354, 0.3141, 0.394], ["C", "2i", 0.4592, 0.2559, 0.0209], ["H", "2i", 0.0464, 0.4436, 0.3036], ["H", "2i", -0.0005, 0.3217, 0.8874], ["H", "2i", 0.0454, 0.1584, 0.5245], ["H", "2i", 0.1309, 0.1166, 0.1109], ["H", "2i", 0.1863, 0.8754, 0.2945], ["H", "2i", 0.2058, 0.3852, 0.0916], ["H", "2i", 0.2645, 0.0842, 0.8877], ["H", "2i", 0.2865, 0.843, 0.0741], ["H", "2i", 0.3235, 0.9513, 0.5199], ["H", "2i", 0.3067, 0.6048, 0.2581], ["H", "2i", 0.4706, 0.151, 0.1026], ["O", "2i", 0.2955, 0.292, 0.3863], ["O", "2i", 0.4764, 0.3264, 0.4979], ["N", "2i", 0.1478, 0.6466, 0.9103], ["F", "2i", 0.1751, 0.5782, 0.4957], ["F", "2i", 0.51, 0.0655, 0.7011]], "relaxed_in": "r²SCAN+rVV10", "starting_structure": "a measured one from the Crystallography Open Database"}, "values": {"band_gap_eV": 2.78, "gap_type": "direct", "valence_top_at": "zone-boundary point k = (0.5, 0, 0)", "conduction_bottom_at": "zone-boundary point k = (0.5, 0, 0)", "least_direct_gap_eV": 2.78, "band_gap_with_spin_orbit_eV": 2.78}, "ground_state": {"method": "r²SCAN+rVV10", "program": "dft", "energy_above_hull_meV_per_atom": 292, "band_gap_eV": 2.17, "magnetic_order": "none"}, "notes_on_the_results": {"notes": ["The conduction bands are as low at Γ, to within 0.01 eV.", "Spin–orbit coupling doesn't change the gap in r²SCAN on this structure, and so is taken not to change HSE06's.", "The remaining notes are on the crystal's structure and ground state.", "Its volume ends 7% smaller and its cell's b ends 8% shorter than in the measured structure from which it began. The calculation leaves out thermal and zero-point expansion."]}, "run_times": {"this_property": ["HSE06 single point with band energies (72 atoms, 18 k-points, bands at 7 k-points): 87 s on 32 vCPUs (Intel Xeon).", "r²SCAN single point, 2 runs (72 atoms): 22 s (18 k-points) and 31 s (60 k-points) on 16 vCPUs (Intel Xeon).", "r²SCAN single point with band energies, 3 runs (72 atoms, 18 k-points): from 21 s (bands at 15 k-points) to 54 s (bands at 46 k-points) on 16 vCPUs, summing to 1.9 min.", "r²SCAN+SOC single point with band energies (72 atoms, 18 k-points, with a search for the band edges over many further k-points): 85 s on 16 vCPUs (Intel Xeon).", "Together these used 1.9 vCPU-hours.", "Of these, the runs added for a study of the band edges with spin–orbit coupling (methods run: r²SCAN, r²SCAN+SOC) used 66 vCPU-minutes.", "A calculation may also rest on runs that weren't added for it."]}}